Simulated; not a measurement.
{"formula": "MgGeP2", "space_group": "I-42d", "property": "second-order optical susceptibility", "method": {"name": "r²SCAN perturbation theory to third order, for the electrons at low frequency with the ions held", "program": "The DFT code, with our own scripts for the figures over directions", "known_error": "In our tests on 17 crystals with gaps over 1.5 eV in r²SCAN, a main entry was typically 15% from the one measured with infrared light and at worst 3 times it, in NaNO₂, and small entries were far rougher."}, "notes": ["The response has local fields but no excitons, and keeps r²SCAN's own gap, which is about 1.7 eV on its k-mesh, though a mesh can miss the band edges.", "d is half of χ⁽²⁾, in Voigt's notation with x, y and z along a, b and c. Symmetry, and Kleinman's at low frequency, gives the entries that aren't listed, and all change sign in the inverted crystal.", "A powder's d is Kurtz and Perry's root mean square over orientations, which ignores phase matching. The largest d is a size, without its sign.", "Miller's ratio is the powder's d over the cube of the mean linear susceptibility.", "The remaining notes are on the crystal's structure and ground state.", "The gap in r²SCAN is typically 20 to 30% too narrow, by our tests."], "caution": "Some of these results are doubtful; see the notes after them.", "values": {"powder_d_pm_per_V": 53.0, "largest_d_with_pump_and_harmonic_polarised_alike_pm_per_V": 72.4, "light_polarised_for_that_d": "at θ = 55° from z and φ = 45° from x", "d_pm_per_V": {"d14": 62.7}, "refractive_indices_for_light_polarised": {"across c": 2.864, "along c": 2.963}, "miller_ratio_pm_per_V": 0.131}, "structure": {"cell": {"a": 5.766, "c": 10.611}, "sites": [["Mg", "4a", 0, 0, 0], ["Ge", "4b", 0, 0, 0.5], ["P", "8d", 0.2805, 0.25, 0.125]], "relaxed_in": "r²SCAN", "starting_structure": "a calculated one from the Materials Project"}, "ground_state": {"method": "r²SCAN", "program": "dft", "energy_above_hull_meV_per_atom": 4, "magnetic_order": "none"}, "notes_on_the_results": {"notes": ["The k-points, the basis and the real-space grids leave an error of up to about 15% of the largest entry of χ⁽²⁾. That is the program's own bound, whose part from the k-points was 2 to 25 times the true error in our tests."]}, "run_times": {"this_property": ["r²SCAN DFPT Raman tensors and χ⁽²⁾ with their ground state (8 atoms, 4×4×4 k-mesh, 6×6×6 k-mesh for the field's response in a reduced basis): 7.6 min on 16 vCPUs (AMD EPYC)."]}}